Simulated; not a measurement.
{"series": "Substitutional Ga at the 30° Shockley partial in diamond-cubic elements", "what_changes": "the host", "about": "These values are gathered from the members' own records, and the series may have further members that aren't given here. A pair of members is compared in the methods that have both. The methods disagree on it if two put it in opposite orders, each by more than any stated margin, and it's otherwise too close to tell if one is within that margin. Signs are counted likewise. A percentage is null where the mean size is within the margin. Agreement between methods doesn't show that they're right.", "quantities": [{"quantity": "the binding energy at the best place found, with the Fermi level at mid-gap unless a note says otherwise, in eV (positive for attraction)", "methods_and_checks": ["Plane-wave PAW DFT, on periodic arrays of dislocations 1 to 4 nm apart. r²SCAN relaxed the structures, and the other methods are single points. This kind of calculation missed its small check against measurements. In Si, r²SCAN binds neutral O 44% and neutral B 90% more strongly than measured, and neutral Au 53% more weakly, though measurements average over sites. A weaker check of sites, mostly against images of nitride alloys, passed with 9 of 10: in eight cases in GaN, AlN and diamond (four from one experiment) r²SCAN puts the solute on the observed side of the core, as its size alone would, and in GaN it picks the dislocation that gathers more Al, but not the one that gathers more Mg. Binding energies in other hosts, and the charge levels, are unchecked."], "members": [{"member": "Si", "note": "Its charge is −1 at the core and −1 in the perfect crystal.", "r²SCAN": 0.24, "HSE06": 0.27, "dielectric-dependent r²SCAN hybrid": 0.25}, {"member": "Ge", "note": "Its charge is −1 at the core and −1 in the perfect crystal. Its record lists doubts.", "r²SCAN": 0.16, "HSE06": 0.19, "dielectric-dependent r²SCAN hybrid": 0.17}], "agreement": {"margin": 0.03, "all methods": {"on_each_member's_sign": {"agree": 2, "disagree": 0}, "on_each_pair's_order": {"agree": 1, "disagree": 0}}, "HSE06 against r²SCAN": {"on_each_member's_sign": {"agree": 2, "disagree": 0}, "on_each_pair's_order": {"agree": 1, "disagree": 0}, "mean_difference": 0.03, "mean_absolute_difference_as_percent_of_the_mean_size": 15.0, "mean_absolute_difference_in_changes_between_members_as_percent_of_their_mean_size": 0.0}, "dielectric-dependent r²SCAN hybrid against r²SCAN": {"on_each_member's_sign": {"agree": 2, "disagree": 0}, "on_each_pair's_order": {"agree": 1, "disagree": 0}, "mean_difference": 0.01, "mean_absolute_difference_as_percent_of_the_mean_size": 5.0, "mean_absolute_difference_in_changes_between_members_as_percent_of_their_mean_size": 0.0}}}]}